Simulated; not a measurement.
{"series": "The ions of MoCl5X, in the gas", "what_changes": "the ligand X", "about": "These values are gathered from the members' own records, and the series may have further members that aren't given here. A pair of members is compared in the methods that have both. The methods disagree on it if two put it in opposite orders, each by more than any stated margin, and it's otherwise too close to tell if one is within that margin. Signs are counted likewise. A percentage is null where the mean size is within the margin. Agreement between methods doesn't show that they're right.", "quantities": [{"quantity": "the vertical ionisation energy, in eV", "methods_and_checks": ["Single points in PySCF, in a triple-zeta basis with diffuse functions (quadruple zeta for CCSD(T)), on ωB97X-D3(BJ) structures, with a shared spin–orbit shift and, unless the value is vertical, zero-point energy. A member may never have been made. The check that follows covers only the members that are marked as within it. On 24 measured vertical ionisation energies of transition metals' compounds (d⁰ and d¹⁰ halides and oxides, metallocenes and two carbonyls), ωB97M-V is off by a mean of 0.22 eV (2.3%), which passes the limit of 5% that was set beforehand, as do its trends."], "members": [{"member": "MoMeCl5 (X = Me)", "ωB97M-V": 9.96, "PBE0-D3(BJ)": 9.69, "r²SCAN-D4": 9.51, "B2GP-PLYP-D3(BJ)": 9.86, "CCSD(T)": 9.91}, {"member": "Mo(iPr)Cl5 (X = iPr, isopropyl)", "note": "Mo(iPr)Cl5 has 1 further Mo–H contact at a bonding distance (2.03 Å).", "ωB97M-V": 9.6, "PBE0-D3(BJ)": 9.24, "r²SCAN-D4": 8.98, "B2GP-PLYP-D3(BJ)": 9.52}, {"member": "Mo(tBu)Cl5 (X = tBu, tert-butyl)", "note": "Mo(tBu)Cl5 has 1 further Mo–H contact at a bonding distance (1.97 Å).", "ωB97M-V": 9.33, "PBE0-D3(BJ)": 9.0, "r²SCAN-D4": 8.75, "B2GP-PLYP-D3(BJ)": 9.12}, {"member": "Mo(CF3)Cl5 (X = CF3, trifluoromethyl)", "ωB97M-V": 10.39, "PBE0-D3(BJ)": 10.1, "r²SCAN-D4": 9.85, "B2GP-PLYP-D3(BJ)": 10.3}, {"member": "MoPhCl5 (X = Ph)", "ωB97M-V": 9.15, "PBE0-D3(BJ)": 8.99, "r²SCAN-D4": 8.83, "B2GP-PLYP-D3(BJ)": 9.12}, {"member": "MoFCl5 (X = F)", "note": "In the reference determinant of B2GP-PLYP-D3(BJ), MoFCl5⁺ at the neutral's structure is a mixture of spins (⟨S²⟩ is 0.98, against 0.75 for a pure doublet), which makes B2GP-PLYP-D3(BJ) less sure.", "ωB97M-V": 11.27, "PBE0-D3(BJ)": 10.88, "r²SCAN-D4": 10.62, "B2GP-PLYP-D3(BJ)": 11.21, "CCSD(T)": 11.09}, {"member": "MoCl6 (X = Cl)", "note": "In the reference determinant of B2GP-PLYP-D3(BJ), MoCl6⁺ at the neutral's structure is a mixture of spins (⟨S²⟩ is 0.95, against 0.75 for a pure doublet), which makes B2GP-PLYP-D3(BJ) less sure.", "ωB97M-V": 11.15, "PBE0-D3(BJ)": 10.74, "r²SCAN-D4": 10.49, "B2GP-PLYP-D3(BJ)": 11.04, "CCSD(T)": 10.95}, {"member": "MoCl5(NCO) (X = NCO, isocyanato)", "ωB97M-V": 10.86, "PBE0-D3(BJ)": 10.54, "r²SCAN-D4": 10.25, "B2GP-PLYP-D3(BJ)": 10.67}, {"member": "MoCl5(NH2) (X = NH2, amido)", "note": "In the reference determinant of CCSD(T), MoCl5(NH2)⁺ at the neutral's structure is a mixture of spins (⟨S²⟩ is 1.16, against 0.75 for a pure doublet), which makes CCSD(T) less sure.", "ωB97M-V": 10.53, "PBE0-D3(BJ)": 10.16, "r²SCAN-D4": 9.89, "B2GP-PLYP-D3(BJ)": 10.4, "CCSD(T)": 10.55}, {"member": "MoCl5(NHMe) (X = NHMe, methylamido)", "note": "In the reference determinant of B2GP-PLYP-D3(BJ), MoCl5(NHMe)⁺ at the neutral's structure is a mixture of spins (⟨S²⟩ is 1.14, against 0.75 for a pure doublet), which makes B2GP-PLYP-D3(BJ) less sure.", "ωB97M-V": 10.07, "PBE0-D3(BJ)": 9.76, "r²SCAN-D4": 9.54, "B2GP-PLYP-D3(BJ)": 10.39}, {"member": "MoCl5(NHtBu) (X = NHtBu, tert-butylamido)", "ωB97M-V": 9.96, "PBE0-D3(BJ)": 9.62, "r²SCAN-D4": 9.39, "B2GP-PLYP-D3(BJ)": 9.91}, {"member": "MoCl5(NiPr2) (X = NiPr2, diisopropylamido)", "note": "ωB97M-V lies 0.39 eV outside the other functionals' range for this value, so the main value is unsure. In smaller compounds of transition metals where it did so, CCSD(T) usually lay towards the others. In ωB97M-V, MoCl5(NiPr2) is a mixture of spins (⟨S²⟩ is 0.98, against 0.00 for a pure singlet), and no energy is corrected for that.", "ωB97M-V": 8.91, "PBE0-D3(BJ)": 8.51, "r²SCAN-D4": 8.12, "B2GP-PLYP-D3(BJ)": 8.09}, {"member": "MoCl5(hmds) (X = hmds, bis(trimethylsilyl)amido)", "note": "In PBE0-D3(BJ), MoCl5(hmds)⁺ at the neutral's structure slid away from the electronic state that it started in. ", "ωB97M-V": 9.65, "PBE0-D3(BJ)": 9.17, "r²SCAN-D4": 8.82, "B2GP-PLYP-D3(BJ)": 9.42}, {"member": "MoCl5(OH) (X = OH, hydroxo)", "ωB97M-V": 10.84, "PBE0-D3(BJ)": 10.57, "r²SCAN-D4": 10.26, "B2GP-PLYP-D3(BJ)": 10.7, "CCSD(T)": 10.74}, {"member": "MoCl5(OSiMe3) (X = OSiMe3, trimethylsiloxo)", "ωB97M-V": 10.3, "PBE0-D3(BJ)": 9.96, "r²SCAN-D4": 9.66, "B2GP-PLYP-D3(BJ)": 10.09}, {"member": "MoCl5(SH) (X = SH, sulfanyl)", "ωB97M-V": 10.22, "PBE0-D3(BJ)": 10.02, "r²SCAN-D4": 9.86, "B2GP-PLYP-D3(BJ)": 10.15, "CCSD(T)": 10.22}, {"member": "MoCl5(SMe) (X = SMe, methanethiolato)", "note": "ωB97M-V lies 0.34 eV outside the other functionals' range for this value, so the main value is unsure. In smaller compounds of transition metals where it did so, CCSD(T) usually lay towards the others. In ωB97M-V, MoCl5(SMe) is a mixture of spins (⟨S²⟩ is 1.01, against 0.00 for a pure singlet), and no energy is corrected for that.", "ωB97M-V": 9.18, "PBE0-D3(BJ)": 8.84, "r²SCAN-D4": 8.48, "B2GP-PLYP-D3(BJ)": 8.43}], "agreement": {"margin": 0.05, "all methods": {"on_each_member's_sign": {"agree": 17, "disagree": 0}, "on_each_pair's_order": {"agree": 121, "disagree": 5, "too_close_to_tell": 10}}, "PBE0-D3(BJ) against ωB97M-V": {"on_each_member's_sign": {"agree": 17, "disagree": 0}, "on_each_pair's_order": {"agree": 130, "disagree": 1, "too_close_to_tell": 5}, "mean_difference": -0.328, "mean_absolute_difference_as_percent_of_the_mean_size": 3.3, "mean_absolute_difference_in_changes_between_members_as_percent_of_their_mean_size": 10.3}, "r²SCAN-D4 against ωB97M-V": {"on_each_member's_sign": {"agree": 17, "disagree": 0}, "on_each_pair's_order": {"agree": 125, "disagree": 2, "too_close_to_tell": 9}, "mean_difference": -0.592, "mean_absolute_difference_as_percent_of_the_mean_size": 5.9, "mean_absolute_difference_in_changes_between_members_as_percent_of_their_mean_size": 17.5}, "B2GP-PLYP-D3(BJ) against ωB97M-V": {"on_each_member's_sign": {"agree": 17, "disagree": 0}, "on_each_pair's_order": {"agree": 126, "disagree": 4, "too_close_to_tell": 6}, "mean_difference": -0.174, "mean_absolute_difference_as_percent_of_the_mean_size": 2.1, "mean_absolute_difference_in_changes_between_members_as_percent_of_their_mean_size": 29.6}, "CCSD(T) against ωB97M-V": {"on_each_member's_sign": {"agree": 6, "disagree": 0}, "on_each_pair's_order": {"agree": 15, "disagree": 0}, "mean_difference": -0.085, "mean_absolute_difference_as_percent_of_the_mean_size": 0.9, "mean_absolute_difference_in_changes_between_members_as_percent_of_their_mean_size": 17.5}}}, {"quantity": "the adiabatic ionisation energy, in eV", "methods_and_checks": ["Single points in PySCF, in a triple-zeta basis with diffuse functions (quadruple zeta for CCSD(T)), on ωB97X-D3(BJ) structures, with a shared spin–orbit shift and, unless the value is vertical, zero-point energy. A member may never have been made. Each ion has the lowest form that any start reached. Other isomers weren't searched for, and may lie lower. The check that follows covers only the members that are marked as within it. On 23 measured adiabatic ionisation energies of transition metals' compounds (small oxides, carbonyls, Cp compounds and three monofluorides), ωB97M-V is off by a mean of 0.22 eV (2.9%), which passes the limit of 5% that was set beforehand, as do its trends."], "members": [{"member": "MoMeCl5 (X = Me)", "note": "MoMeCl5⁺ has 1 stretched or broken Mo–C bond (3.60 Å) and 1 new C–Cl contact at a bonding distance (1.80 Å). So this value isn't comparable with an intact ion's.", "ωB97M-V": 6.66, "PBE0-D3(BJ)": 6.75, "r²SCAN-D4": 6.98, "B2GP-PLYP-D3(BJ)": 6.99, "CCSD(T)": 6.98}, {"member": "Mo(iPr)Cl5 (X = iPr, isopropyl)", "note": "Mo(iPr)Cl5 has 1 further Mo–H contact at a bonding distance (2.03 Å). Mo(iPr)Cl5⁺ has 1 stretched or broken Mo–C bond (3.73 Å), 1 stretched or broken Mo–H bond (3.34 Å) and 1 new C–Cl contact at a bonding distance (1.86 Å). So this value isn't comparable with an intact ion's.", "ωB97M-V": 6.57, "PBE0-D3(BJ)": 6.58, "r²SCAN-D4": 6.76, "B2GP-PLYP-D3(BJ)": 6.79}, {"member": "Mo(tBu)Cl5 (X = tBu, tert-butyl)", "note": "Mo(tBu)Cl5 has 1 further Mo–H contact at a bonding distance (1.97 Å). Mo(tBu)Cl5⁺ has 1 stretched or broken Mo–C bond (3.90 Å), 1 stretched or broken Mo–H bond (3.36 Å) and 1 new C–Cl contact at a bonding distance (1.92 Å). So this value isn't comparable with an intact ion's.", "ωB97M-V": 6.33, "PBE0-D3(BJ)": 6.36, "r²SCAN-D4": 6.52, "B2GP-PLYP-D3(BJ)": 6.57}, {"member": "Mo(CF3)Cl5 (X = CF3, trifluoromethyl)", "note": "Mo(CF3)Cl5⁺ has 1 stretched or broken Mo–C bond (3.80 Å) and 1 new C–Cl contact at a bonding distance (1.82 Å). So this value isn't comparable with an intact ion's.", "ωB97M-V": 6.92, "PBE0-D3(BJ)": 7.03, "r²SCAN-D4": 7.34, "B2GP-PLYP-D3(BJ)": 7.38}, {"member": "MoPhCl5 (X = Ph)", "note": "MoPhCl5⁺ has 1 stretched or broken Mo–C bond (3.59 Å) and 1 new C–Cl contact at a bonding distance (1.76 Å). So this value isn't comparable with an intact ion's.", "ωB97M-V": 6.24, "PBE0-D3(BJ)": 6.37, "r²SCAN-D4": 6.61, "B2GP-PLYP-D3(BJ)": 6.71}, {"member": "MoFCl5 (X = F)", "ωB97M-V": 10.09, "PBE0-D3(BJ)": 10.04, "r²SCAN-D4": 10.07, "B2GP-PLYP-D3(BJ)": 10.12, "CCSD(T)": 10.15}, {"member": "MoCl6 (X = Cl)", "note": "MoCl6⁺ has 1 stretched or broken Mo–Cl bond (3.74 Å) and 1 new Cl–Cl contact at a bonding distance (1.98 Å). So this value isn't comparable with an intact ion's. ωB97M-V is 0.48 eV from CCSD(T) for this value, so the main value is unsure. CCSD(T) is unsure, since its triples move it by 0.71 eV for this value.", "ωB97M-V": 8.73, "PBE0-D3(BJ)": 9.1, "r²SCAN-D4": 9.54, "B2GP-PLYP-D3(BJ)": 9.51, "CCSD(T)": 9.21}, {"member": "MoCl5(NCO) (X = NCO, isocyanato)", "note": "MoCl5(NCO)⁺ has 1 stretched or broken Mo–Cl bond (3.82 Å) and 1 new Cl–Cl contact at a bonding distance (1.98 Å). So this value isn't comparable with an intact ion's. ωB97M-V lies 0.36 eV outside the other functionals' range for this value, so the main value is unsure. In smaller compounds of transition metals where it did so, CCSD(T) usually lay towards the others.", "ωB97M-V": 8.74, "PBE0-D3(BJ)": 9.1, "r²SCAN-D4": 9.56, "B2GP-PLYP-D3(BJ)": 9.54}, {"member": "MoCl5(NH2) (X = NH2, amido)", "note": "MoCl5(NH2)⁺ has 1 stretched or broken Mo–Cl bond (3.77 Å) and 1 new Cl–Cl contact at a bonding distance (1.98 Å). So this value isn't comparable with an intact ion's. ωB97M-V is 0.45 eV from CCSD(T) for this value, so the main value is unsure. CCSD(T) is unsure, since its triples move it by 0.61 eV for this value. Its own record has more doubts.", "ωB97M-V": 8.46, "PBE0-D3(BJ)": 8.7, "r²SCAN-D4": 9.08, "B2GP-PLYP-D3(BJ)": 9.27, "CCSD(T)": 8.91}, {"member": "MoCl5(NHMe) (X = NHMe, methylamido)", "note": "In ωB97M-V the form found of MoCl5(NHMe)⁺ lies 1.82 eV above MoCl5 and NHMe⁺ (rearranged), so it's at best metastable, and a loose complex of those would be lower.", "ωB97M-V": 8.97, "PBE0-D3(BJ)": 8.82, "r²SCAN-D4": 8.72, "B2GP-PLYP-D3(BJ)": 8.99}, {"member": "MoCl5(NHtBu) (X = NHtBu, tert-butylamido)", "note": "MoCl5(NHtBu)⁺ has 1 new Cl–N contact at a bonding distance (1.72 Å). So this value isn't comparable with an intact ion's. In ωB97M-V the form found of MoCl5(NHtBu)⁺ lies 1.77 eV above MoCl5 and NHtBu⁺ (rearranged), so it's at best metastable, and a loose complex of those would be lower.", "ωB97M-V": 7.87, "PBE0-D3(BJ)": 8.04, "r²SCAN-D4": 8.36, "B2GP-PLYP-D3(BJ)": 8.53}, {"member": "MoCl5(NiPr2) (X = NiPr2, diisopropylamido)", "note": "MoCl5(NiPr2)⁺ has 1 new Cl–N contact at a bonding distance (1.75 Å). So this value isn't comparable with an intact ion's. In ωB97M-V the form found of MoCl5(NiPr2)⁺ lies 2.63 eV above MoCl5 and NiPr2⁺ (rearranged), so it's at best metastable, and a loose complex of those would be lower. In r²SCAN-D4 the adiabatic ionisation energy is above the vertical one, by up to 0.28 eV in electronic energy, which a method's own lowest structures and states couldn't give. These are single points on ωB97X-D3(BJ)'s, so at least one of the two values is poor there. In ωB97M-V, MoCl5(NiPr2) is a mixture of spins (⟨S²⟩ is 0.98, against 0.00 for a pure singlet), and no energy is corrected for that.", "ωB97M-V": 8.3, "PBE0-D3(BJ)": 8.32, "r²SCAN-D4": 8.46, "B2GP-PLYP-D3(BJ)": 8.23}, {"member": "MoCl5(hmds) (X = hmds, bis(trimethylsilyl)amido)", "note": "MoCl5(hmds)⁺ has 1 stretched or broken Mo–Cl bond (3.83 Å) and 1 new Cl–Cl contact at a bonding distance (1.98 Å). So this value isn't comparable with an intact ion's. In ωB97M-V the form found of MoCl5(hmds)⁺ lies 0.64 eV above MoCl5 and hmds⁺ (rearranged), so it's at best metastable, and a loose complex of those would be lower. ", "ωB97M-V": 7.54, "PBE0-D3(BJ)": 7.65, "r²SCAN-D4": 8.03, "B2GP-PLYP-D3(BJ)": 8.21}, {"member": "MoCl5(OH) (X = OH, hydroxo)", "note": "MoCl5(OH)⁺ has 1 stretched or broken Mo–Cl bond (3.72 Å) and 1 new Cl–Cl contact at a bonding distance (1.98 Å). So this value isn't comparable with an intact ion's. ωB97M-V is 0.47 eV from CCSD(T) for this value, so the main value is unsure. CCSD(T) is unsure, since its triples move it by 0.64 eV for this value.", "ωB97M-V": 8.73, "PBE0-D3(BJ)": 9.02, "r²SCAN-D4": 9.45, "B2GP-PLYP-D3(BJ)": 9.43, "CCSD(T)": 9.2}, {"member": "MoCl5(OSiMe3) (X = OSiMe3, trimethylsiloxo)", "note": "In ωB97M-V the form found of MoCl5(OSiMe3)⁺ lies 0.96 eV above MoCl5 and OSiMe3⁺ (rearranged), so it's at best metastable, and a loose complex of those would be lower.", "ωB97M-V": 9.21, "PBE0-D3(BJ)": 9.14, "r²SCAN-D4": 9.18, "B2GP-PLYP-D3(BJ)": 9.24}, {"member": "MoCl5(SH) (X = SH, sulfanyl)", "note": "MoCl5(SH)⁺ has 1 stretched or broken Mo–Cl bond (3.69 Å) and 1 new Cl–S contact at a bonding distance (1.99 Å). So this value isn't comparable with an intact ion's. ωB97M-V is 0.50 eV from CCSD(T) for this value, so the main value is unsure.", "ωB97M-V": 7.54, "PBE0-D3(BJ)": 7.77, "r²SCAN-D4": 8.09, "B2GP-PLYP-D3(BJ)": 8.26, "CCSD(T)": 8.05}, {"member": "MoCl5(SMe) (X = SMe, methanethiolato)", "note": "MoCl5(SMe)⁺ has 1 new Cl–S contact at a bonding distance (2.00 Å). So this value isn't comparable with an intact ion's. In ωB97M-V, MoCl5(SMe) is a mixture of spins (⟨S²⟩ is 1.01, against 0.00 for a pure singlet), and no energy is corrected for that.", "ωB97M-V": 7.75, "PBE0-D3(BJ)": 7.79, "r²SCAN-D4": 7.89, "B2GP-PLYP-D3(BJ)": 7.8}], "agreement": {"margin": 0.05, "all methods": {"on_each_member's_sign": {"agree": 17, "disagree": 0}, "on_each_pair's_order": {"agree": 118, "disagree": 11, "too_close_to_tell": 7}}, "PBE0-D3(BJ) against ωB97M-V": {"on_each_member's_sign": {"agree": 17, "disagree": 0}, "on_each_pair's_order": {"agree": 125, "disagree": 3, "too_close_to_tell": 8}, "mean_difference": 0.114, "mean_absolute_difference_as_percent_of_the_mean_size": 1.8, "mean_absolute_difference_in_changes_between_members_as_percent_of_their_mean_size": 13.3}, "r²SCAN-D4 against ωB97M-V": {"on_each_member's_sign": {"agree": 17, "disagree": 0}, "on_each_pair's_order": {"agree": 122, "disagree": 10, "too_close_to_tell": 4}, "mean_difference": 0.352, "mean_absolute_difference_as_percent_of_the_mean_size": 4.9, "mean_absolute_difference_in_changes_between_members_as_percent_of_their_mean_size": 27.5}, "B2GP-PLYP-D3(BJ) against ωB97M-V": {"on_each_member's_sign": {"agree": 17, "disagree": 0}, "on_each_pair's_order": {"agree": 118, "disagree": 11, "too_close_to_tell": 7}, "mean_difference": 0.407, "mean_absolute_difference_as_percent_of_the_mean_size": 5.2, "mean_absolute_difference_in_changes_between_members_as_percent_of_their_mean_size": 28.5}, "CCSD(T) against ωB97M-V": {"on_each_member's_sign": {"agree": 6, "disagree": 0}, "on_each_pair's_order": {"agree": 14, "disagree": 0, "too_close_to_tell": 1}, "mean_difference": 0.382, "mean_absolute_difference_as_percent_of_the_mean_size": 4.6, "mean_absolute_difference_in_changes_between_members_as_percent_of_their_mean_size": 13.1}}}, {"quantity": "the adiabatic electron affinity, in eV", "methods_and_checks": ["Single points in PySCF, in a triple-zeta basis with diffuse functions (quadruple zeta for CCSD(T)), on ωB97X-D3(BJ) structures, with a shared spin–orbit shift and, unless the value is vertical, zero-point energy. A member may never have been made. Each ion has the lowest form that any start reached. Other isomers weren't searched for, and may lie lower. The check that follows covers only the members that are marked as within it. On 36 measured adiabatic electron affinities of transition metals' compounds (mostly oxides and carbonyls, with only two halides), ωB97M-V is off by a mean of 0.20 eV (9.8%), which passes the limit of 12% that was set beforehand, as do its trends."], "members": [{"member": "MoMeCl5 (X = Me)", "ωB97M-V": 4.5, "PBE0-D3(BJ)": 4.19, "r²SCAN-D4": 3.97, "B2GP-PLYP-D3(BJ)": 3.95, "CCSD(T)": 4.23}, {"member": "Mo(iPr)Cl5 (X = iPr, isopropyl)", "note": "Mo(iPr)Cl5 has 1 further Mo–H contact at a bonding distance (2.03 Å).", "ωB97M-V": 4.24, "PBE0-D3(BJ)": 3.96, "r²SCAN-D4": 3.77, "B2GP-PLYP-D3(BJ)": 3.71}, {"member": "Mo(tBu)Cl5 (X = tBu, tert-butyl)", "note": "Mo(tBu)Cl5 has 1 further Mo–H contact at a bonding distance (1.97 Å). Mo(tBu)Cl5⁻ has 1 stretched or broken Mo–C bond (3.90 Å), 1 stretched or broken Mo–H bond (3.32 Å) and 1 new C–Cl contact at a bonding distance (1.83 Å). So this value isn't comparable with an intact ion's. ωB97M-V lies 0.54 eV outside the other functionals' range for this value, so the main value is unsure. In smaller compounds of transition metals where it did so, CCSD(T) usually lay towards the others. In r²SCAN-D4 the vertical affinity is above the adiabatic one, by up to 0.12 eV in electronic energy, which a method's own lowest structures and states couldn't give. These are single points on ωB97X-D3(BJ)'s, so at least one of the two values is poor there. Its own record has more doubts.", "ωB97M-V": 4.37, "PBE0-D3(BJ)": 3.82, "r²SCAN-D4": 3.27, "B2GP-PLYP-D3(BJ)": 3.39}, {"member": "Mo(CF3)Cl5 (X = CF3, trifluoromethyl)", "note": "ωB97M-V lies 0.32 eV outside the other functionals' range for this value, so the main value is unsure. In smaller compounds of transition metals where it did so, CCSD(T) usually lay towards the others.", "ωB97M-V": 4.81, "PBE0-D3(BJ)": 4.49, "r²SCAN-D4": 4.24, "B2GP-PLYP-D3(BJ)": 4.26}, {"member": "MoPhCl5 (X = Ph)", "note": "ωB97M-V lies 0.30 eV outside the other functionals' range for this value, so the main value is unsure. In smaller compounds of transition metals where it did so, CCSD(T) usually lay towards the others.", "ωB97M-V": 4.63, "PBE0-D3(BJ)": 4.32, "r²SCAN-D4": 4.1, "B2GP-PLYP-D3(BJ)": 4.11}, {"member": "MoFCl5 (X = F)", "note": "ωB97M-V lies 0.42 eV outside the other functionals' range for this value, so the main value is unsure. In smaller compounds of transition metals where it did so, CCSD(T) usually lay towards the others.", "ωB97M-V": 5.16, "PBE0-D3(BJ)": 4.74, "r²SCAN-D4": 4.41, "B2GP-PLYP-D3(BJ)": 4.49}, {"member": "MoCl6 (X = Cl)", "note": "ωB97M-V is 0.36 eV from CCSD(T) for this value, so the main value is unsure. CCSD(T) is unsure, since its triples move it by 0.65 eV for this value.", "ωB97M-V": 5.13, "PBE0-D3(BJ)": 4.72, "r²SCAN-D4": 4.42, "B2GP-PLYP-D3(BJ)": 4.42, "CCSD(T)": 4.77}, {"member": "MoCl5(NCO) (X = NCO, isocyanato)", "note": "ωB97M-V lies 0.38 eV outside the other functionals' range for this value, so the main value is unsure. In smaller compounds of transition metals where it did so, CCSD(T) usually lay towards the others.", "ωB97M-V": 5.1, "PBE0-D3(BJ)": 4.71, "r²SCAN-D4": 4.41, "B2GP-PLYP-D3(BJ)": 4.42}, {"member": "MoCl5(NH2) (X = NH2, amido)", "note": "In the reference determinant of B2GP-PLYP-D3(BJ), MoCl5(NH2)⁻ is a mixture of spins (⟨S²⟩ is 0.93, against 0.75 for a pure doublet), which makes B2GP-PLYP-D3(BJ) less sure.", "ωB97M-V": 4.66, "PBE0-D3(BJ)": 4.34, "r²SCAN-D4": 4.1, "B2GP-PLYP-D3(BJ)": 3.95, "CCSD(T)": 4.36}, {"member": "MoCl5(NHMe) (X = NHMe, methylamido)", "note": "ωB97M-V lies 0.35 eV outside the other functionals' range for this value, so the main value is unsure. In smaller compounds of transition metals where it did so, CCSD(T) usually lay towards the others. In the reference determinant of B2GP-PLYP-D3(BJ), MoCl5(NHMe)⁻ is a mixture of spins (⟨S²⟩ is 1.20, against 0.75 for a pure doublet), which makes B2GP-PLYP-D3(BJ) less sure.", "ωB97M-V": 4.59, "PBE0-D3(BJ)": 4.24, "r²SCAN-D4": 3.97, "B2GP-PLYP-D3(BJ)": 3.53}, {"member": "MoCl5(NHtBu) (X = NHtBu, tert-butylamido)", "note": "MoCl5(NHtBu)⁻ has 1 stretched or broken Mo–Cl bond (4.38 Å), 1 stretched or broken N–H bond (3.28 Å) and 1 new Cl–H contact at a bonding distance (1.32 Å). Without the long bonds, its pieces are C4H9Cl4MoN (Hirshfeld charge -0.91) and ClH (Hirshfeld charge -0.09). So this value isn't comparable with an intact ion's. ωB97M-V lies 0.46 eV outside the other functionals' range for this value, so the main value is unsure. In smaller compounds of transition metals where it did so, CCSD(T) usually lay towards the others. In ωB97M-V the neutral is 0.96 eV lower at the anion's structure than at its own, so it has a lower form.", "ωB97M-V": 5.37, "PBE0-D3(BJ)": 4.91, "r²SCAN-D4": 4.51, "B2GP-PLYP-D3(BJ)": 4.74}, {"member": "MoCl5(NiPr2) (X = NiPr2, diisopropylamido)", "note": "In r²SCAN-D4 the adiabatic affinity is above the vertical detachment energy, by up to 0.19 eV in electronic energy, which a method's own lowest structures and states couldn't give. These are single points on ωB97X-D3(BJ)'s, so at least one of the two values is poor there. In ωB97M-V, MoCl5(NiPr2) is a mixture of spins (⟨S²⟩ is 0.98, against 0.00 for a pure singlet), and no energy is corrected for that.", "ωB97M-V": 4.34, "PBE0-D3(BJ)": 4.13, "r²SCAN-D4": 4.06, "B2GP-PLYP-D3(BJ)": 4.32}, {"member": "MoCl5(hmds) (X = hmds, bis(trimethylsilyl)amido)", "note": "ωB97M-V lies 0.31 eV outside the other functionals' range for this value, so the main value is unsure. In smaller compounds of transition metals where it did so, CCSD(T) usually lay towards the others. Its own record has more doubts.", "ωB97M-V": 4.45, "PBE0-D3(BJ)": 4.14, "r²SCAN-D4": 3.96, "B2GP-PLYP-D3(BJ)": 3.8}, {"member": "MoCl5(OH) (X = OH, hydroxo)", "ωB97M-V": 4.93, "PBE0-D3(BJ)": 4.54, "r²SCAN-D4": 4.23, "B2GP-PLYP-D3(BJ)": 4.31, "CCSD(T)": 4.62}, {"member": "MoCl5(OSiMe3) (X = OSiMe3, trimethylsiloxo)", "note": "ωB97M-V lies 0.43 eV outside the other functionals' range for this value, so the main value is unsure. In smaller compounds of transition metals where it did so, CCSD(T) usually lay towards the others.", "ωB97M-V": 4.77, "PBE0-D3(BJ)": 4.34, "r²SCAN-D4": 4.04, "B2GP-PLYP-D3(BJ)": 4.1}, {"member": "MoCl5(SH) (X = SH, sulfanyl)", "ωB97M-V": 4.83, "PBE0-D3(BJ)": 4.53, "r²SCAN-D4": 4.33, "B2GP-PLYP-D3(BJ)": 4.19, "CCSD(T)": 4.52}, {"member": "MoCl5(SMe) (X = SMe, methanethiolato)", "note": "In r²SCAN-D4 the adiabatic affinity is above the vertical detachment energy, by up to 0.23 eV in electronic energy, which a method's own lowest structures and states couldn't give. These are single points on ωB97X-D3(BJ)'s, so at least one of the two values is poor there. In ωB97M-V, MoCl5(SMe) is a mixture of spins (⟨S²⟩ is 1.01, against 0.00 for a pure singlet), and no energy is corrected for that. Its own record has more doubts.", "ωB97M-V": 4.5, "PBE0-D3(BJ)": 4.37, "r²SCAN-D4": 4.39, "B2GP-PLYP-D3(BJ)": 4.05}], "agreement": {"margin": 0.05, "all methods": {"on_each_member's_sign": {"agree": 17, "disagree": 0}, "on_each_pair's_order": {"agree": 96, "disagree": 24, "too_close_to_tell": 16}}, "PBE0-D3(BJ) against ωB97M-V": {"on_each_member's_sign": {"agree": 17, "disagree": 0}, "on_each_pair's_order": {"agree": 114, "disagree": 2, "too_close_to_tell": 20}, "mean_difference": -0.346, "mean_absolute_difference_as_percent_of_the_mean_size": 7.3, "mean_absolute_difference_in_changes_between_members_as_percent_of_their_mean_size": 28.7}, "r²SCAN-D4 against ωB97M-V": {"on_each_member's_sign": {"agree": 17, "disagree": 0}, "on_each_pair's_order": {"agree": 102, "disagree": 14, "too_close_to_tell": 20}, "mean_difference": -0.6, "mean_absolute_difference_as_percent_of_the_mean_size": 12.7, "mean_absolute_difference_in_changes_between_members_as_percent_of_their_mean_size": 64.1}, "B2GP-PLYP-D3(BJ) against ωB97M-V": {"on_each_member's_sign": {"agree": 17, "disagree": 0}, "on_each_pair's_order": {"agree": 106, "disagree": 15, "too_close_to_tell": 15}, "mean_difference": -0.626, "mean_absolute_difference_as_percent_of_the_mean_size": 13.2, "mean_absolute_difference_in_changes_between_members_as_percent_of_their_mean_size": 58.2}, "CCSD(T) against ωB97M-V": {"on_each_member's_sign": {"agree": 5, "disagree": 0}, "on_each_pair's_order": {"agree": 10, "disagree": 0}, "mean_difference": -0.31, "mean_absolute_difference_as_percent_of_the_mean_size": 6.4, "mean_absolute_difference_in_changes_between_members_as_percent_of_their_mean_size": 12.4}}}, {"quantity": "the peak of the total cross section for ionisation by electrons, in Å²", "methods_and_checks": ["The binary-encounter-Bethe (BEB) model, on PySCF's Hartree–Fock orbitals with its threshold moved to DFT's ionisation energy, or on G₀W₀'s levels from ωB97X-D3(BJ). Both have core potentials beyond Ne. On 1 measured peak cross section of a transition metal's compound, BEB on Hartree–Fock's levels is off by 0.30 Å² (2.0%), but that is too few to judge."], "members": [{"member": "MoMeCl5 (X = Me)", "BEB on Hartree–Fock's levels": 21.7, "BEB on G₀W₀'s levels": 25.8}, {"member": "Mo(iPr)Cl5 (X = iPr, isopropyl)", "note": "Mo(iPr)Cl5 has 1 further Mo–H contact at a bonding distance (2.03 Å).", "BEB on Hartree–Fock's levels": 26.8, "BEB on G₀W₀'s levels": 31.9}, {"member": "Mo(tBu)Cl5 (X = tBu, tert-butyl)", "note": "Mo(tBu)Cl5 has 1 further Mo–H contact at a bonding distance (1.97 Å).", "BEB on Hartree–Fock's levels": 29.4, "BEB on G₀W₀'s levels": 34.9}, {"member": "Mo(CF3)Cl5 (X = CF3, trifluoromethyl)", "BEB on Hartree–Fock's levels": 21.9, "BEB on G₀W₀'s levels": 26.3}, {"member": "MoPhCl5 (X = Ph)", "BEB on Hartree–Fock's levels": 30.6, "BEB on G₀W₀'s levels": 36.7}, {"member": "MoFCl5 (X = F)", "BEB on Hartree–Fock's levels": 18.7, "BEB on G₀W₀'s levels": 22.6}, {"member": "MoCl6 (X = Cl)", "BEB on Hartree–Fock's levels": 21.7, "BEB on G₀W₀'s levels": 25.7}, {"member": "MoCl5(NCO) (X = NCO, isocyanato)", "BEB on Hartree–Fock's levels": 22.0, "BEB on G₀W₀'s levels": 26.7}, {"member": "MoCl5(NH2) (X = NH2, amido)", "BEB on Hartree–Fock's levels": 21.2, "BEB on G₀W₀'s levels": 25.4}, {"member": "MoCl5(NHMe) (X = NHMe, methylamido)", "BEB on Hartree–Fock's levels": 23.7, "BEB on G₀W₀'s levels": 28.3}, {"member": "MoCl5(NHtBu) (X = NHtBu, tert-butylamido)", "BEB on Hartree–Fock's levels": 30.7, "BEB on G₀W₀'s levels": 36.6}, {"member": "MoCl5(NiPr2) (X = NiPr2, diisopropylamido)", "note": "In ωB97M-V, MoCl5(NiPr2) is a mixture of spins (⟨S²⟩ is 0.98, against 0.00 for a pure singlet), and no energy is corrected for that.", "BEB on Hartree–Fock's levels": 35.4, "BEB on G₀W₀'s levels": 42.3}, {"member": "MoCl5(hmds) (X = hmds, bis(trimethylsilyl)amido)", "BEB on Hartree–Fock's levels": 43.5, "BEB on G₀W₀'s levels": 51.4}, {"member": "MoCl5(OH) (X = OH, hydroxo)", "BEB on Hartree–Fock's levels": 20.3, "BEB on G₀W₀'s levels": 24.2}, {"member": "MoCl5(OSiMe3) (X = OSiMe3, trimethylsiloxo)", "BEB on Hartree–Fock's levels": 31.6, "BEB on G₀W₀'s levels": 36.9}, {"member": "MoCl5(SH) (X = SH, sulfanyl)", "BEB on Hartree–Fock's levels": 22.3, "BEB on G₀W₀'s levels": 26.7}, {"member": "MoCl5(SMe) (X = SMe, methanethiolato)", "note": "In ωB97M-V, MoCl5(SMe) is a mixture of spins (⟨S²⟩ is 1.01, against 0.00 for a pure singlet), and no energy is corrected for that.", "BEB on Hartree–Fock's levels": 24.7, "BEB on G₀W₀'s levels": 29.7}], "agreement": {"BEB on G₀W₀'s levels against BEB on Hartree–Fock's levels": {"on_each_member's_sign": {"agree": 17, "disagree": 0}, "on_each_pair's_order": {"agree": 133, "disagree": 1, "too_close_to_tell": 2}, "mean_difference": 5.05, "mean_absolute_difference_as_percent_of_the_mean_size": 19.3, "mean_absolute_difference_in_changes_between_members_as_percent_of_their_mean_size": 17.5}}}, {"quantity": "the mean static electronic polarisability, in Å³", "methods_and_checks": ["ωB97M-V without its VV10 term, in PySCF, with all electrons in x2c-TZVPPall and diffuse functions. The polarisability is the electronic part alone, from the dipole in small static fields. The check that follows covers only the members that are marked as within it. On 16 measured polarisabilities (of hydrides, halides, three metallocenes and OsO4), ωB97M-V is off by a mean of 0.31 Å³ (3.6%), which passes the limit of 6% that was set beforehand, as do its trends."], "members": [{"member": "MoMeCl5 (X = Me)", "ωB97M-V": 21.2}, {"member": "Mo(iPr)Cl5 (X = iPr, isopropyl)", "note": "Mo(iPr)Cl5 has 1 further Mo–H contact at a bonding distance (2.03 Å).", "ωB97M-V": 24.7}, {"member": "Mo(tBu)Cl5 (X = tBu, tert-butyl)", "note": "Mo(tBu)Cl5 has 1 further Mo–H contact at a bonding distance (1.97 Å).", "ωB97M-V": 26.7}, {"member": "Mo(CF3)Cl5 (X = CF3, trifluoromethyl)", "ωB97M-V": 21.4}, {"member": "MoPhCl5 (X = Ph)", "ωB97M-V": 30.3}, {"member": "MoFCl5 (X = F)", "ωB97M-V": 19.9}, {"member": "MoCl6 (X = Cl)", "ωB97M-V": 22.5}, {"member": "MoCl5(NCO) (X = NCO, isocyanato)", "ωB97M-V": 24.3}, {"member": "MoCl5(NH2) (X = NH2, amido)", "ωB97M-V": 20.8}, {"member": "MoCl5(NHMe) (X = NHMe, methylamido)", "ωB97M-V": 23.3}, {"member": "MoCl5(NHtBu) (X = NHtBu, tert-butylamido)", "ωB97M-V": 28.5}, {"member": "MoCl5(NiPr2) (X = NiPr2, diisopropylamido)", "note": "In ωB97M-V, MoCl5(NiPr2) is a mixture of spins (⟨S²⟩ is 0.98, against 0.00 for a pure singlet), and no energy is corrected for that.", "ωB97M-V": 30.8}, {"member": "MoCl5(hmds) (X = hmds, bis(trimethylsilyl)amido)", "ωB97M-V": 37.9}, {"member": "MoCl5(OH) (X = OH, hydroxo)", "ωB97M-V": 20.4}, {"member": "MoCl5(OSiMe3) (X = OSiMe3, trimethylsiloxo)", "ωB97M-V": 29.7}, {"member": "MoCl5(SH) (X = SH, sulfanyl)", "ωB97M-V": 22.8}, {"member": "MoCl5(SMe) (X = SMe, methanethiolato)", "note": "In ωB97M-V, MoCl5(SMe) is a mixture of spins (⟨S²⟩ is 1.01, against 0.00 for a pure singlet), and no energy is corrected for that.", "ωB97M-V": 24.1}]}]}